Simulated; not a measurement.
{"formula": "YVOSe2", "space_group": "C2/m", "property": "surface energy and work function", "of": {"face": "(0 0 1)", "termination": "half a plane of V, with Se at 0.46 Å beneath it as cut"}, "method": {"name": "r²SCAN on a slab", "program": "dft", "known_error": "In our r²SCAN tests on four faces of Fe and Ni, work functions were 0.25 to 1.0 eV too low, and Fe's mean surface energy matched measurement; other magnets' are untested."}, "notes": ["The slab was started in the crystal's magnetic order, and no other was tried at the face.", "The surface stress is rough: in our test on one face of a metal, it went from 0.8 to 1.9 N/m with the mesh and the thickness.", "The moments are sizes, for each element's outermost atoms, however deep those lie. Each is within a sphere whose radius is about 0.4 of its atom's shortest bond, so a change in that bond at the face changes the value by that alone.", "The cut leaves half of one plane on each side, and a face that ends in a whole plane can have very different values.", "The cut breaks 14.1 V–Se (2.53 to 2.62 Å) bonds per nm², for the two new faces together.", "The slab is bare and stoichiometric. A learned potential (PET-OMat) chose its cut and starting positions, from which r²SCAN relaxed it. A reconstruction may have been missed, and no other thickness was tried.", "The remaining notes are on the crystal's structure and ground state.", "r²SCAN can give a metal moments that are too large, or that the real one lacks, and can choose the wrong order."], "caution": "Some of these results are doubtful; see the notes after them.", "structure": {"cell": {"a": 11.596, "b": 3.681, "c": 8.471, "beta": 93.58}, "sites": [["Y", "4i", 0.2261, 0, 0.3177], ["V", "2a", 0, 0, 0], ["V", "2d", 0, 0.5, 0.5], ["O", "4i", 0.3347, 0, 0.5562], ["Se", "4i", 0.058, 0, 0.7059], ["Se", "4i", 0.3535, 0, 0.9452]], "relaxed_in": "r²SCAN", "starting_structure": "a guess, made by putting other elements into another crystal's structure, and relaxing or resizing it with learned potentials", "slab": {"atoms": 40, "thickness_A": 16.9, "surface_cell": {"a": 3.68, "b": 11.6, "gamma": 90.0}}}, "values": {"surface_energy_J_per_m2": 0.67, "work_function_eV": 5.36, "tensile_surface_stress_averaged_over_directions_N_per_m": 1.3, "outer_atoms_move_out_from_slab_middle_A": {"V": -0.45}, "moment_within_spheres_of_topmost_atoms_μB": {"V": 1.77}, "their_moment_within_spheres_in_the_crystal_μB": {"V": 1.84}}, "ground_state": {"method": "r²SCAN", "program": "dft", "energy_above_hull_meV_per_atom": 62, "magnetic_order": "ferromagnetic", "kind_of_order_is_decided_in_this_method": false}, "notes_on_the_results": {"notes": ["Relaxing forms new V–Se bonds of 2.38 Å in place of severed ones.", "It moves Se atoms by up to 1.3 Å, so the values are of a face that has rearranged, and may no longer end as it was cut.", "Another cut of this face gives 0.71 J/m², as the mean of its two sides.", "The remaining notes are on the crystal's structure and ground state.", "The magnetic order is undecided, since the lowest states are too close to rank with confidence.", "The ground state's bands, in r²SCAN, touch or overlap only slightly, and that functional can close a real gap."]}, "run_times": {"this_property": ["The learned potential PET-OMat, first guess at the structure, which DFT may not use (10 atoms): 8 s on 4 vCPUs (Intel Xeon).", "The learned potential PET-OMat, screening and relaxations of candidate slabs, 3 runs (at most 96 atoms): from 44 s (1 face) to 6.1 min (16 faces) on 16 vCPUs (AMD EPYC), summing to 7.6 min.", "r²SCAN relaxation in a fixed cell, 4 runs (spin-polarised, cell with vacuum): from 4.3 min (40 atoms, 40 k-points, 7 steps) to 7.4 min (40 atoms, 30 k-points, 6 steps) on 16 vCPUs (AMD EPYC), summing to 25 min.", "r²SCAN single point, 8 runs (spin-polarised): from 1.8 min (20 atoms, 600 k-points) to 10 min (60 atoms, 48 k-points, cell with vacuum) on 16 vCPUs, summing to 43 min.", "Together these used 20 vCPU-hours.", "These runs were for 4 cuts of its faces together."]}}